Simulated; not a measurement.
{"formula": "C9H8Br2O", "space_group": "P2_1/c", "property": "orbital make-up of the electronic states", "method": {"name": "r²SCAN+rVV10, with Löwdin's projections of the states", "program": "our DFT code", "known_error": "In our tests on 61 crystals, our DFT code and VASP agreed within 0.05 eV on a centre and 1 point on a share nine times in ten, but another choice of orbitals often changes a share by 10 to 60% of itself, and typically moves a centre by 0.1 eV, or by 0.3 for an early metal's d and 0.7 for a metal's p."}, "notes": ["Our DFT code projects the states on free atoms' orbitals, made orthogonal by Löwdin's method, and our own script averages over energy, so counts and shares are approximate.", "A shell's centre is the mean energy of the middle 80% of its filled states, over all its element's atoms, and its marks are the means around their 10% and 90% points. Its count includes its share of the bonds, so a formally empty shell has one too.", "What a shell has below the lowest energy that is counted, as in the 2s bands of N, O and F, is left out, so its count can be short.", "Energies are from the valence-band top, and states are counted down to −12 eV. A shell may have gaps between its marks, so its centre is a mean and needn't be a level. Weight in a distant band can pull a mark far out, and the centre too.", "The shares of the highest filled and the lowest empty state are means over any states that are degenerate with them. Those within 0.3 eV can differ, since a flatter band nearby can outweigh that state.", "The rest of the states lies in shells that aren't named, such as most elements' outer s, or in no orbital, as between the atoms.", "These states are calculated without spin–orbit coupling, which would split Br 4p.", "The remaining notes are on the crystal's structure and ground state.", "In a crystal of molecules, the gap in r²SCAN+rVV10 was typically 35 to 45% narrower than by G₀W₀ in our tests."], "values": {"filled_shells": {"C 2p": {"electrons_per_atom": 2.7, "centre_eV": -4.65, "lower_mark_eV": -8.8, "upper_mark_eV": -1.0}, "H 1s": {"electrons_per_atom": 0.6, "centre_eV": -5.59, "lower_mark_eV": -9.4, "upper_mark_eV": -2.4}, "O 2p": {"electrons_per_atom": 4.7, "centre_eV": -4.02, "lower_mark_eV": -8.6, "upper_mark_eV": -1.1}, "Br 4p": {"electrons_per_atom": 5.1, "centre_eV": -2.0, "lower_mark_eV": -4.9, "upper_mark_eV": -0.8}}, "shares_within_0.3_eV_of_the_valence_band_top_percent": {"C 2p": 66, "Br 4p": 26, "H 1s": 4, "O 2p": 3, "the rest": 1}, "shares_within_0.3_eV_of_the_conduction_band_bottom_percent": {"C 2p": 79, "H 1s": 6, "Br 4p": 5, "O 2p": 1, "the rest": 10}, "shares_of_the_highest_filled_state_percent": {"C 2p": 68, "Br 4p": 24, "H 1s": 4, "O 2p": 3, "the rest": 1}, "shares_of_the_lowest_empty_state_percent": {"C 2p": 87, "H 1s": 3, "the rest": 9}}, "structure": {"cell": {"a": 9.433, "b": 4.771, "c": 19.826, "beta": 95.39}, "sites": [["C", "4e", 0.0369, 0.0547, 0.4051], ["C", "4e", 0.105, 0.0084, 0.3383], ["C", "4e", 0.1572, 0.1704, 0.4542], ["C", "4e", 0.2214, 0.2254, 0.3419], ["C", "4e", 0.2526, 0.1847, 0.9085], ["C", "4e", 0.2943, 0.17, 0.79], ["C", "4e", 0.3598, 0.5099, 0.4249], ["C", "4e", 0.4018, 0.5261, 0.3054], ["C", "4e", 0.4336, 0.6099, 0.3723], ["H", "4e", -0.0154, 0.6307, 0.9225], ["H", "4e", -0.0039, 0.1657, 0.7425], ["H", "4e", 0.1217, 0.1941, 0.9935], ["H", "4e", 0.1533, 0.7017, 0.8422], ["H", "4e", 0.213, -0.0072, 0.48], ["H", "4e", 0.2677, 0.2361, 0.738], ["H", "4e", 0.3852, 0.5818, 0.4765], ["H", "4e", 0.46, 0.6125, 0.2656], ["O", "4e", 0.0114, 0.0213, 0.279], ["Br", "4e", 0.1198, 0.6671, 0.6092], ["Br", "4e", 0.4155, 0.1289, 0.6082]], "relaxed_in": "r²SCAN+rVV10", "starting_structure": "a measured one from the Crystallography Open Database"}, "ground_state": {"method": "r²SCAN+rVV10", "program": "our DFT code", "energy_above_hull_meV_per_atom": 174, "magnetic_order": "none"}, "notes_on_the_results": {"notes": ["The remaining notes are on the crystal's structure and ground state.", "Its volume ends 6% smaller than in the measured structure from which it began. The calculation leaves out thermal and zero-point expansion."]}, "run_times": {"this_property": ["Our DFT code, r²SCAN+rVV10 single point with density of states (80 atoms, 54 k-points, 216-point k-mesh for the density of states): 2.9 min on 16 vCPUs (Intel Xeon)."]}}